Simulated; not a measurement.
{"formula": "MnS", "space_group": "Fm-3m", "property": "the elastic constants, and the bulk, shear and Young's moduli", "method": {"name": "small strains, starting from the crystal as relaxed in rVV10", "program": "VASP 6.6.1", "run_in": "rVV10", "as_run": ["VASP strained the relaxed crystal, in rVV10."], "in_general": "The cell is strained slightly along each independent direction, its atoms are relaxed, and the elastic constants are read from the stresses, in the ground state's own method and magnetic order. The moduli are Hill's means for a dense polycrystal at 0 K. They say how a perfect crystal gives at first, and nothing of when it yields or breaks. Our DFT code, VASP or ABINIT gives the forces and stresses, and our own scripts fit the constants to them. Outside our DFT code they also relax the atoms, and they correct VASP's stress for its cutoff."}, "notes": ["VASP strained the relaxed crystal, in rVV10."], "values": {"bulk_modulus_in_GPa": 78, "shear_modulus_in_GPa": 41, "Young's_modulus_in_GPa": 104}, "structure": {"cell": {"a": 5.162}, "sites": [["Mn", "4a", 0, 0, 0], ["S", "4b", 0.5, 0.5, 0.5]], "relaxed_in": "rVV10", "starting_structure": "a measured one from the Crystallography Open Database"}, "notes_on_the_results": {"notes": ["Elastic constants in GPa (atoms relaxed under strains of about 1%, averaged over magnetic domains): C₁₁ = 135, C₁₂ = 49.3, C₄₄ = 39.1.", "A polycrystal, by Hill's mean: bulk modulus 78.0 GPa, shear modulus 40.6 GPa, Young's modulus 104 GPa, Poisson's ratio 0.28."]}, "run_times": {"this_calculation": ["The learned potential PET-OMat, finite-difference Hessian to precondition DFT's relaxation, 5 runs (4 atoms): 1 s each on 4 vCPUs (Intel Xeon), summing to 5 s.", "VASP, rVV10 relaxation in a fixed cell for the elastic constants, 5 runs (4 atoms, 864 k-points, spin-polarised, 1 step): 79 s to 2.9 min each on 16 vCPUs, summing to 12 min.", "Together these used 3.2 vCPU-hours."]}}